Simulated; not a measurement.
{"formula": "CaWO4", "space_group": "I4_1/a", "property": "core-level shift in X-ray photoemission", "of": {"line": "Ca 2p", "reference": "calcium, in space group 225"}, "method": {"name": "r²SCAN without spin–orbit coupling, with a core electron taken out of one atom in a supercell of 96 atoms, and the valence electrons relaxed (ΔSCF). Our own script subtracts the reference crystal's result", "program": "VASP 6.6.1, with our DFT code and pydefect 0.10.1 for a charged supercell's images", "known_error": "In our tests on 16 lines of oxides with a gap, 11 shifts were 0.4 to 1.5 eV above the measured ones, by 1.1 on average, and the others, which were Ti's and those of the narrow-gap Bi₂O₂Se, were up to 0.8 below them."}, "notes": ["The hole leaves the supercell charged. The screening part includes a correction of +0.53 eV for its periodic images, with the electrons' permittivity of 3.6 that our DFT code gives in r²SCAN.", "Counted from the valence band's top, as the known error's measurements of such crystals are too, a shift tells as much of that top as of the atom's charge. Counted from the Fermi level, as most spectra are, the line would lie higher by up to that top's real distance from the conduction band. The top is r²SCAN's, whose error differs between kinds of state, so a small shift between two crystals with unlike tops may be the functional's.", "A positive shift is a higher binding energy than the reference's. The initial-state part is from the level's depth in the ground state, and the screening part is positive where the hole is screened less well than in the reference. Satellites, vibrations and surfaces are left out.", "The level's depth is from the crystal's own cell, and the screening part from two runs of the supercell with the same settings, with the hole and without. There the hole's atom is a species of its own, and the others may have softer PAW files.", "The reference was calculated at its measured structure.", "The remaining notes are on the crystal's structure and ground state.", "In a wide-gap oxide of Ti, V, Nb, Ta, Mo or W, the gap in r²SCAN is typically 0 to 15% below the measured edge of absorption, by our tests."], "values": {"binding_energy_from_the_valence_band_top_eV": 344.1, "binding_energy_shift_eV": -2.1, "initial_state_part_eV": -4.94, "screening_part_eV": 2.84, "counted_from": "the valence band's top", "reference_counted_from": "the Fermi level"}, "structure": {"origin_choice": 2, "cell": {"a": 5.243, "c": 11.342}, "sites": [["Ca", "4a", 0, 0.25, 0.125], ["W", "4b", 0, 0.25, 0.625], ["O", "16f", 0.1533, 0.0086, 0.711]], "relaxed_in": "r²SCAN", "starting_structure": "a measured one from the Crystallography Open Database"}, "ground_state": {"method": "r²SCAN", "program": "our DFT code", "energy_above_hull_meV_per_atom": 0, "magnetic_order": "none"}, "notes_on_the_results": {"notes": ["The remaining notes are on the crystal's structure and ground state.", "An estimate puts this formula's other structure higher. It rests on a stored DFT result in our DFT code's r²SCAN+rVV10, shifted by a fit to the scale of our DFT code's r²SCAN. Only the shift depends on a structure that a learned potential relaxed."]}, "run_times": {"this_property": ["Our DFT code, r²SCAN DFPT permittivity and Born charges with their ground state (12 atoms, 75 k-points, further k-points of its own for the field's response): 5 s on 16 vCPUs (AMD EPYC).", "pydefect, image-charge correction: 2 s on 4 vCPUs (AMD EPYC).", "Its runs, timed or not, include those on its reference."]}}